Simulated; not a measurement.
{"formula": "Cr3GaN", "space_group": "P-4m2", "property": "plasma frequency and Fermi velocity", "method": {"name": "r²SCAN", "program": "The DFT code and BoltzTraP2 26.3.1", "known_error": "In our tests on 28 metals, its plasma frequencies missed the measured ones by 13% in the median and were mostly too high, most of all in the magnets Fe and FeSn, at 1.7 and 2.6 times the measured."}, "notes": ["BoltzTraP2 interpolated the bands from 165 irreducible k-points. The sums over the Fermi surface are at 300 K, without spin–orbit coupling. The plasma frequency is Drude's, unscreened. All electrons are taken to have one mean free path λ, which isn't calculated. Correlations that make electrons heavier are left out.", "These are the figures of the magnetic order that is given, and can change much with that order.", "The remaining notes are on the crystal's structure and ground state.", "A non-collinear magnetic order, of which none was calculated, may be lower.", "r²SCAN can give a metal moments that are too large, or that the real one lacks, and can choose the wrong order.", "r²SCAN puts the magnetic metals Cr, Fe and Co too low in energy beside many of their compounds, so this crystal's energy above the hull may be too high."], "values": {"plasma_frequency_eV": 2.8, "rms_fermi_velocity_1e5_m_per_s": 2.77, "resistivity_times_mean_free_path_1e-16_ohm_m2": 18.7, "lowest_plasma_frequency_eV": 1.56, "highest_plasma_frequency_eV": 3.25, "resistivity_times_mean_free_path_along_best_axis_1e-16_ohm_m2": 14.7, "resistivity_times_mean_free_path_along_worst_axis_1e-16_ohm_m2": 40.9}, "structure": {"cell": {"a": 3.977, "c": 3.963}, "sites": [["Cr", "1a", 0, 0, 0], ["Cr", "2g", 0, 0.5, 0.445], ["Ga", "1b", 0.5, 0.5, 0], ["N", "1d", 0, 0, 0.5]], "relaxed_in": "r²SCAN", "starting_structure": "a calculated one from the Materials Project"}, "ground_state": {"method": "r²SCAN", "program": "dft", "energy_above_hull_meV_per_atom": 41, "magnetic_order": "antiferromagnetic"}, "notes_on_the_results": {"notes": ["The plasma frequency is 3.25 eV in the ab plane and 1.56 along c, with a root mean square of 2.80.", "The resistivity times λ is 14.7 × 10⁻¹⁶ Ω m² in the ab plane and 40.9 along c, with a harmonic mean of 18.7.", "The remaining notes are on the crystal's structure and ground state.", "The crystal's relaxation began in space group Pm-3m with 5 atoms in the primitive cell, and didn't keep that symmetry."]}, "run_times": {"this_property": ["r²SCAN single point with band energies, 3 runs (10 atoms, 810 k-points, spin-polarised): from 18 s (bands at 72 k-points) to 28 s (bands at 320 k-points) on 16 vCPUs (AMD EPYC), summing to 67 s.", "BoltzTraP2, band interpolation and Boltzmann transport, 2 runs (10 atoms, 14 bands): 4 s (72 irreducible k-points) and 4 s (165 irreducible k-points) on 4 vCPUs (Intel Xeon).", "Together these used 18 vCPU-minutes."]}}